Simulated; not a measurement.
{"formula": "CsKFe2Cl8", "space_group": "C2/m", "property": "magnetic ground state among collinear orders", "method": {"name": "r²SCAN+U+rVV10 (U = 2.5 eV on Fe)", "program": "dft", "known_error": "On oxides and halides with a U in our tests, it told rightly whether a magnet has a net moment or is an antiferromagnet in 158 of 184, missed measured ordered moments by 0.3 μB on average, and gave an order to 10 of 11 that really have none. Its competing phases and elements may have used any of our builds. Put on one zero, their energies agreed within 0.13 meV per atom in nine of ten, but about one magnetic run in fifty ended in another state."}, "notes": ["The moments are spins alone, and a site's is that within a sphere whose radius is about 0.4 of its atom's shortest bond.", "A label such as Cl1 counts that element's sites, in the structure's order.", "In our tests on five chlorides and bromides, the gap in r²SCAN with a U was up to 1.5 eV too narrow."], "caution": "Some of these results are doubtful; see the notes after them.", "values": {"magnetic_order": "antiferromagnetic", "kind_of_order_is_decided_in_this_method": true, "net_moment_μB_per_formula_unit": 0.0, "site_moments_μB": {"Fe": [3.9, -3.9], "Cl1": [0.14, -0.14], "Cl2": [0.14, -0.14], "Cl3": [0.14, -0.14]}, "list_of_orders": [{"order": "the ground state's order (spins opposed in none of the Fe–Fe pairs at 5.23 Å, none at 5.69 Å and half at 6.14 Å)", "energy_meV_per_magnetic_atom": -1.6}, {"order": "spins opposed in all of the Fe–Fe pairs at 5.23 Å, none at 5.69 Å and half at 6.14 Å", "energy_meV_per_magnetic_atom": -1.3}, {"order": "spins opposed in none of the Fe–Fe pairs at 5.23 Å, all at 5.69 Å and half at 6.14 Å", "energy_meV_per_magnetic_atom": -1.2}, {"order": "spins opposed in all of the Fe–Fe pairs at 5.23 Å, all at 5.69 Å and half at 6.14 Å", "energy_meV_per_magnetic_atom": -0.9}, {"order": "parallel spins", "energy_meV_per_magnetic_atom": 0}]}, "structure": {"cell": {"a": 9.971, "b": 7.176, "c": 10.692, "beta": 94.24}, "sites": [["Cs", "2a", 0, 0, 0], ["K", "2c", 0, 0, 0.5], ["Fe", "4i", 0.4437, 0, 0.7351], ["Cl", "4i", 0.3192, 0, 0.556], ["Cl", "4i", 0.3395, 0, 0.9107], ["Cl", "8j", 0.0752, 0.2515, 0.7375]], "relaxed_in": "r²SCAN+U+rVV10 (U = 2.5 eV on Fe)", "starting_structure": "a calculated one from the Alexandria database"}, "ground_state": {"method": "r²SCAN+U+rVV10", "program": "dft", "energy_above_hull_meV_per_atom": 36}, "notes_on_the_results": {"notes": ["By their coarse meshes of k-points, the list's energies can be several meV off.", "The crystal's relaxation moved far from the starting structure.", "Spins are parallel out to 5.69 Å, and opposed in half of the Fe–Fe pairs at 6.14 Å and in half at 7.09 Å.", "This is the lowest state found from 18 collinear starts. The list's distances and energies, per Fe, are from rougher runs with fewer k-points, on the structure relaxed from parallel spins. With the full k-points, and relaxed only where that promised a gain, this state lies 1.6 meV per Fe below parallel spins. Relaxing this order promised next to no gain, so its structure is the one to which the parallel start relaxed. The list leaves out further states, from 0.0 up."]}}